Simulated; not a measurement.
{"formula": "CuZn2GaTe4", "space_group": "I-42m", "property": "pair of antisites", "of": {"defect": "Cu and Zn on each other's sites", "charge": 0}, "method": {"name": "r²SCAN+rVV10 supercell, relaxed in a fixed cell", "program": "dft", "known_error": "It wasn't checked against measurement; in our tests larger cells changed it by up to 0.52 eV, and may change it by more where the two atoms aren't neighbours or leave their sites."}, "notes": ["Two nearby atoms of unlike elements, from among Cu, Ga, Te and Zn, were exchanged in a supercell of 64 atoms that repeats every 12.1 Å, and all atoms were relaxed in the fixed cell.", "Only the neutral defect was calculated, though in a crystal with a gap a charged one may cost less.", "The values leave out spin–orbit coupling.", "The remaining notes are on the crystal's structure and ground state.", "r²SCAN+rVV10 puts Cu's and Ag's filled d levels too high, so such a compound's gap is typically 0.6 to 1.1 eV too narrow, and can close.", "With spin–orbit coupling a gap in r²SCAN+rVV10 is usually too narrow, so it needn't be nearer the real one than the gap without."], "structure": {"cell": {"a": 6.041, "c": 12.051}, "sites": [["Cu", "2a", 0, 0, 0], ["Zn", "4d", 0, 0.5, 0.25], ["Ga", "2b", 0, 0, 0.5], ["Te", "8i", 0.245, 0.245, 0.1228]], "relaxed_in": "r²SCAN+rVV10", "starting_structure": "a calculated one from the Materials Project"}, "values": {"energy_to_exchange_two_nearby_atoms_eV": 0.2}, "ground_state": {"method": "r²SCAN+rVV10", "program": "dft", "energy_above_hull_meV_per_atom": 5, "magnetic_order": "none"}, "notes_on_the_results": {"notes": ["The cheapest pair that stays exchanged is Cu–Zn (4.27 Å), whose exchange takes 0.20 eV.", "The mean distance to the atoms that were nearest to each site goes from 2.56 to 2.64 Å with Zn on Cu's site (4 Te) and from 2.63 to 2.55 Å with Cu on Zn's site (4 Te).", "The crystal's gap in r²SCAN+rVV10 is 1.18 eV, and the swap leaves no level deep in it, and no free electrons or holes.", "A learned potential (PET-OMat) gave DFT its first guesses, and found no other low minimum by pushing the atoms around this pair, leaving aside any in which it goes back. Also relaxed: Ga–Zn (4.27 Å), 0.02 eV higher; Cu–Ga (4.27 Å), 0.68 eV higher; Te–Zn (2.63 Å), 4.28 eV higher; Cu–Te (2.56 Å), 4.42 eV higher; Ga–Te (4.98 Å), 5.17 eV higher; Ga–Te (5.00 Å), 5.28 eV higher; Te–Zn (5.05 Å), 5.65 eV higher; Te–Zn (4.97 Å), 5.66 eV higher; Cu–Te (5.04 Å), 5.79 eV higher. Ga–Te (2.63 Å) and Cu–Te (5.02 Å) don't count, since on relaxing one of the two atoms goes back to its own site."]}, "run_times": {"this_property": ["The learned potential PET-OMat, relaxations of a supercell with an antisite pair, 2 runs (64 atoms, 6 defect positions): 60 to 63 s each on 16 vCPUs (AMD EPYC).", "r²SCAN+rVV10 relaxation in a fixed cell, 14 runs (64 atoms, 9 k-points): from 58 s (4 steps) to 5.0 min (17 steps) on 16 vCPUs (AMD EPYC), summing to 29 min.", "r²SCAN+rVV10 single point, 28 runs (64 atoms): from 52 s (16 k-points) to 2.2 min (9 k-points, spin-polarised) on 16 vCPUs (AMD EPYC), summing to 44 min.", "r²SCAN+rVV10 single point, 2 runs (8 atoms): 10 s (72 k-points) and 12 s (128 k-points) on 4 vCPUs (Intel Xeon 6975P-C).", "Together these used 20 vCPU-hours.", "Its runs, timed or not, include those on the perfect crystal."]}}